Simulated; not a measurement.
{"formula": "BaMgTiF7", "space_group": "P2_1/c", "property": "Bader charges", "method": {"name": "r²SCAN+U (U = 1.4 eV on Ti), with Bader's analysis of the density", "program": "our DFT code", "known_error": "In our tests on over 100 crystals, our DFT code's and VASP's mean charges of an element differed by 0.01 e in the median, and by about 0.3 e at most, in perchlorates, where our DFT code's match a calculation with all the electrons."}, "notes": ["Sites are numbered by element in the order of the structure's list, and are given only where an element's atoms differ by 0.05 e or more.", "A Bader charge is not an oxidation state: in a salt it's usually smaller, and in an alloy it also counts how the atoms share the space.", "Our own script averages the atoms' charges, and gives any maximum of the density on a bond between two like atoms of a non-metal or metalloid to those atoms.", "The remaining notes are on the crystal's structure and ground state.", "In our tests on five chlorides and bromides, the gap in r²SCAN with a U was up to 1.5 eV too narrow. We have tested no fluoride, whose gap may be several eV too narrow.", "r²SCAN+U can choose the wrong magnetic order, or give one to a crystal that really has none.", "A U can give moments to a compound with one d electron that really has none, as it does the metal SrVO₃, and VO₂, whose ions really pair."], "caution": "The crystal's structure or ground state is in some doubt; see the notes after the results.", "values": {"mean_charges_e": {"Ba": 1.77, "Mg": 1.79, "Ti": 2.2, "F": -0.82}, "charges_of_unlike_sites_e": {"F1": -0.83, "F2": -0.86, "F3": -0.83, "F4": -0.82, "F5": -0.83, "F6": -0.76, "F7": -0.83}, "mean_basin_volumes_Å3": {"Ba": 23.5, "Mg": 4.5, "Ti": 8.0, "F": 13.8}}, "structure": {"cell": {"a": 5.631, "b": 9.882, "c": 9.553, "beta": 92.73}, "sites": [["Ba", "4e", 0.2325, 0.1817, 0.0006], ["Mg", "4e", 0.1916, 0.6057, 0.8102], ["Ti", "4e", 0.3066, 0.6101, 0.1883], ["F", "4e", 0.0219, 0.7162, 0.2506], ["F", "4e", 0.1085, 0.5396, 0.6272], ["F", "4e", 0.1254, 0.0544, 0.6263], ["F", "4e", 0.2443, 0.6908, 0.0019], ["F", "4e", 0.3768, 0.0499, 0.3743], ["F", "4e", 0.3913, 0.545, 0.3694], ["F", "4e", 0.4721, 0.715, 0.7486]], "relaxed_in": "r²SCAN+U (U = 1.4 eV on Ti)", "starting_structure": "a calculated one from the Materials Project"}, "ground_state": {"method": "r²SCAN+U", "program": "our DFT code", "energy_above_hull_meV_per_atom": 1, "magnetic_order": "ferromagnetic", "kind_of_order_is_decided_in_this_method": false}, "notes_on_the_results": {"notes": ["The remaining notes are on the crystal's structure and ground state.", "The magnetic order is undecided, since the lowest states are too close to rank with confidence.", "The gap depends on the order: in r²SCAN+U and on the same k-points, another state, with opposed spins and no net moment, has a gap that is 0.07 eV wider."]}, "run_times": {"this_property": ["Our DFT code, r²SCAN+U single point with Bader charges (40 atoms, 84 k-points, spin-polarised): 2.0 min on 16 vCPUs (AMD EPYC)."]}}